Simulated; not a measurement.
{"formula": "TbOsB4", "space_group": "Pbam", "property": "relaxed structure and formation energy", "method": {"name": "r²SCAN", "program": "our DFT code", "known_error": "On compounds of trivalent lanthanides with 4f in the core in our tests, it missed measured volumes by 1.5% and five formation enthalpies by 0.1 eV per atom on average. Its competing phases and elements may have used one too. Put on one zero, their energies agreed within 0.13 meV per atom in nine of ten, but about one magnetic run in fifty ended in another state."}, "notes": ["A learned potential took the relaxation's first steps, and DFT finished it. No distortion of lower symmetry was looked for, except any that an order of spins or orbitals brings, so the crystal may be unstable against one.", "The values with spin–orbit coupling rest on a further run, with no atom moved. All the others leave it out. The coupling's change in the states at the Fermi level is from a coarse mesh of k-points, which in our tests left it up to 0.06 per eV per atom off.", "The hull is built from a list of measured and predicted phases of these elements, in the same method. Most of those were relaxed by a learned potential and then loosely by DFT, which in a few left the potential's cell as it was.", "The states at the Fermi level are averaged over about 0.1 eV.", "A label such as B1 counts that element's sites, in the structure's order.", "The formation energy is relative to hcp Tb (taken without spin, though weak 5d moments would lower it by about 20 meV per atom), hcp Os and α-rhombohedral B.", "Our list of phases has no other structure of this formula, so none was compared.", "Tb is calculated as trivalent, with its 4f electrons held in the core, so their moment and levels are left out. Its PAW file is pslibrary's, regenerated with an added f projector that was set by agreement with VASP.", "Holding 4f in the core leaves false steps in formation energy from one lanthanide to the next. The energy above the hull mostly cancels these steps. A frozen 4f shell overstates the lanthanides' contraction. In our r²SCAN tests against measured cells, insulators' volumes were typically 2% too large with Pr or Nd and 1 to 2% too small with Dy to Tm, against 0.5% too large with Y, La or Lu.", "Its values with spin–orbit coupling are our DFT code's without it, plus the changes that VASP finds in r²SCAN, since our DFT code can't add it with our PAW files that hold 4f electrons in the core."], "values": {"formation_energy_eV_per_atom": -0.639, "energy_above_hull_meV_per_atom": 0, "band_gap_eV": 0.0, "states_at_fermi_level_per_eV_per_atom": 0.13, "unenhanced_sommerfeld_coefficient_mJ_per_K2_per_mol_of_atoms": 0.32, "density_g_per_cm3": 10.59, "volume_Å3_per_atom": 10.25, "magnetic_order_without_4f_moments": "none", "formation_energy_with_spin_orbit_eV_per_atom": -0.634, "band_gap_with_spin_orbit_eV": 0.0, "states_at_fermi_level_with_spin_orbit_per_eV_per_atom": 0.14, "dimensions_of_bonding": 3, "is_polar": false, "nearest_neighbours_Å": {"B–B": 1.71, "Os–B": 2.26, "Tb–B": 2.65}, "neighbours": {"Tb": "14 B at 2.65 to 2.78 Å, 4 Os (1 at 2.96, 1 at 2.98 and 2 at 3.13 Å) and 2 Tb at 3.57 Å", "Os": "10 B at 2.26 to 2.41 Å, 1 Os at 2.73 Å and 4 Tb (1 at 2.96, 1 at 2.98 and 2 at 3.13 Å)", "B1": "3 B (1 at 1.75, 1 at 1.81 and 1 at 1.87 Å), 2 Os at 2.33 Å and 4 Tb (2 at 2.72 and 2 at 2.77 Å)", "B2": "3 B (1 at 1.71, 1 at 1.74 and 1 at 1.75 Å), 4 Os (2 at 2.40 and 2 at 2.41 Å) and 2 Tb at 2.65 Å", "B3": "3 B (1 at 1.74, 1 at 1.78 and 1 at 1.85 Å), 2 Os at 2.34 Å and 4 Tb (2 at 2.74 and 2 at 2.76 Å)", "B4": "3 B (1 at 1.81, 1 at 1.85 and 1 at 1.87 Å), 2 Os at 2.26 Å and 4 Tb (2 at 2.73 and 2 at 2.78 Å)"}, "lowest_mixture_of_other_formulas": [{"formula": "Tb2OsB6", "space_group": "Pbam", "share_of_atoms": 0.6, "formation_energy_eV_per_atom": -0.711, "structure_is_from": "the Materials Project"}, {"formula": "Os3B4", "space_group": "P6_3/mmc", "share_of_atoms": 0.233, "formation_energy_eV_per_atom": -0.278, "structure_is_from": "our own calculations"}, {"formula": "TbB4", "space_group": "P4/mbm", "share_of_atoms": 0.167, "formation_energy_eV_per_atom": -0.677, "structure_is_from": "the Materials Project"}], "energy_above_that_mixture_meV_per_atom": -35}, "structure": {"cell": {"a": 5.966, "b": 11.544, "c": 3.572}, "sites": [["Tb", "4g", 0.1277, 0.1502, 0], ["Os", "4g", 0.1404, 0.4068, 0], ["B", "4h", 0.0253, 0.6908, 0.5], ["B", "4h", 0.1121, 0.5464, 0.5], ["B", "4h", 0.1372, 0.9699, 0.5], ["B", "4h", 0.2122, 0.8146, 0.5]], "relaxed_in": "r²SCAN", "before_relaxation": {"source": "a calculated one from the Materials Project", "space_group": "Pbam", "cell": {"a": 5.971, "b": 11.552, "c": 3.573}, "sites": [["Tb", "4g", 0.1279, 0.1502, 0], ["Os", "4g", 0.1408, 0.4066, 0], ["B", "4h", 0.0252, 0.6908, 0.5], ["B", "4h", 0.1121, 0.5465, 0.5], ["B", "4h", 0.1371, 0.9699, 0.5], ["B", "4h", 0.2119, 0.8146, 0.5]]}}, "notes_on_the_results": {"notes": ["The relaxed crystal is itself among the listed phases, one from the Materials Project, and the Materials Project or the COD lists a sample in its space group.", "No lower state came from starting with parallel spins."]}, "run_times": {"relaxation_and_ground_state": ["The learned potential PET-OMat, first guess at the structure, which DFT may not use (24 atoms): 10 s on 4 vCPUs (Intel Xeon).", "Our DFT code, r²SCAN single point, 2 runs (24 atoms): 22 s (150 k-points, light settings) and 32 s (48 k-points, spin-polarised) on 4 vCPUs (AMD EPYC).", "Our DFT code, r²SCAN single point, 3 runs (24 atoms): from 12 s (150 k-points, spin-polarised, light settings) to 14 s (360 k-points) on 16 vCPUs (AMD EPYC), summing to 38 s.", "Our DFT code, r²SCAN relaxation (24 atoms, 160 k-points, 6 steps): 19 s on 16 vCPUs (AMD EPYC).", "Our DFT code, r²SCAN single point with band energies (24 atoms, 210 k-points, bands at 179 k-points): 19 s on 16 vCPUs (AMD EPYC)."]}}